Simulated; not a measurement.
{"formula": "PdSe2Cl2", "space_group": "C2/m", "property": "one free layer's structure and bands, and the energy to peel it off the crystal", "method": {"name": "r²SCAN+rVV10, with HSE06 for the gap that is marked so", "program": "dft", "known_error": "In our tests its exfoliation energies lay within the wide scatter of measurements for three crystals and 35% under the one measurement for a fourth, the gaps of 11 monolayers were on average a fifth narrower than tunnelling spectra give on a substrate (which itself narrows them), and the ionisation energies of three dichalcogenides were within 0.15 eV of the usual values on a substrate, so that with the narrow gaps their affinities came out 0.4 to 0.6 eV too large, while wide-gap BN's ionisation energy was 1.5 eV too small. Those tests were all without HSE06."}, "notes": ["X lies along the layer's a, and Y along its b.", "The layer's values leave out spin–orbit coupling.", "The shortest contact between the crystal's layers is Cl–Cl.", "The layer was relaxed with about 14 Å of vacuum between its images, keeping its symmetry, and wasn't tested for distortions or unstable vibrations. Its cell is converged to about 0.3% by its stress, with any steps made between relaxations in fixed cells.", "The space group and the ground state are the bulk crystal's, as are the sizes of the errors in the later notes, though their warnings about the method hold for the layer too."], "caution": "Some of these results are doubtful; see the notes after them.", "values": {"exfoliation_energy_meV_per_Å2": 18.4, "exfoliation_energy_meV_per_atom": 64, "layer_band_gap_eV": 0.32, "layer_gap_is_direct": false, "layer_least_direct_gap_eV": 0.48, "layer_valence_top_at": "Y", "layer_conduction_bottom_at": "X", "layer_band_gap_hse06_eV": 0.58, "layer_ionisation_energy_eV": 6.61, "layer_electron_affinity_eV": 6.29, "layer_magnetic_order": "none", "layer_thickness_between_outermost_nuclei_Å": 4.34, "layer_strain_when_freed_percent": {"least": -0.3, "greatest": 0.1}, "layer_spacing_in_the_crystal_Å": 6.51, "shortest_contact_between_layers_Å": 3.5}, "structure": {"free_layer": {"layer_group_in_its_standard_setting": "p2/m11", "cell": {"a": 3.755, "b": 4.602, "gamma": 90.0}, "columns": ["element", "x", "y", "height_Å"], "atoms": [["Pd", 0.0, 0.0, 0.0], ["Se", 0.5, 0.3202, -0.832], ["Se", 0.5, 0.6798, 0.832], ["Cl", 0.0, 0.8213, -2.168], ["Cl", 0.0, 0.1787, 2.168]], "relaxed_in": "r²SCAN+rVV10"}, "bulk_crystal": {"cell": {"a": 13.167, "b": 3.75, "c": 4.615, "beta": 98.31}, "sites": [["Pd", "2a", 0, 0, 0], ["Se", "4i", 0.436, 0, 0.2942], ["Cl", "4i", 0.1658, 0, 0.2512]], "relaxed_in": "r²SCAN+rVV10", "starting_structure": "a calculated one from the Alexandria database"}}, "ground_state": {"method": "r²SCAN+rVV10", "program": "dft", "energy_above_hull_meV_per_atom": 0, "magnetic_order": "none"}, "notes_on_the_results": {"notes": ["Where the edges lie is less sure than the gap, since other valleys may come close.", "In HSE06, by the DFT code, at the same positions and without spin–orbit coupling, the layer's gap is 0.58 eV, indirect by 0.10 eV. The crystal's gap in HSE06 is 0.57 eV.", "The remaining notes are on the crystal's structure and ground state.", "In r²SCAN+rVV10, a gap as narrow as this crystal's is often half the real one, or less."]}, "run_times": {"this_property": ["r²SCAN+rVV10 single point, 5 runs (5 atoms): from 15 s (63 k-points, cell with vacuum) to 27 s (378 k-points) on 4 vCPUs (Intel Xeon), summing to 1.8 min.", "r²SCAN+rVV10 relaxation in a fixed cell, 4 runs (5 atoms, 63 k-points, cell with vacuum): from 5 s to 12 s (both of those: 4 steps) on 16 vCPUs, summing to 36 s.", "r²SCAN+rVV10 single point with band energies (5 atoms, 56 k-points, bands at 119 k-points, cell with vacuum): 13 s on 16 vCPUs (Intel Xeon).", "r²SCAN+rVV10 single point with band energies (5 atoms, 56 k-points, bands at 27 k-points, cell with vacuum): 30 s on 4 vCPUs (Intel Xeon).", "HSE06 single point with band energies, 2 runs (5 atoms): 11 s (144 k-points, bands at 7 k-points) and 18 s (50 k-points, bands at 3 k-points) on 16 vCPUs.", "HSE06 single point, 2 runs (5 atoms): 11 s (50 k-points) and 20 s (144 k-points) on 16 vCPUs.", "Together these used 38 vCPU-minutes."]}}